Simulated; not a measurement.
{"formula": "Rb2Cr2TiTe6", "space_group": "C2/m", "property": "magnetic ground state among collinear orders", "method": {"name": "r²SCAN+rVV10", "program": "dft", "known_error": "On metals of V to Ni other than oxides and halides in our tests, it told rightly whether a magnet has a net moment or is an antiferromagnet in 82 of 96, made strong magnets' net moments 14% too large on average, and gave moments to 13 of 22 that have no magnetic order. Its competing phases and elements may have used any of our builds. Put on one zero, their energies agreed within 0.13 meV per atom in nine of ten, but about one magnetic run in fifty ended in another state."}, "notes": ["The moments are spins alone, and a site's is that within a sphere whose radius is about 0.4 of its atom's shortest bond.", "A label such as Te1 counts that element's sites, in the structure's order.", "The values with spin–orbit coupling rest on a further run, with no atom moved and the spins started along c. All the others leave it out.", "The polarisation is averaged over about 0.1 eV.", "In our tests, without rVV10, r²SCAN made most magnetic metals' net moments too large, a few by over half. A weak moment can be several times too large, and even a large one may not be real."], "caution": "Some of these results are doubtful; see the notes after them.", "structure": {"cell": {"a": 6.922, "b": 11.993, "c": 8.875, "beta": 104.81}, "sites": [["Rb", "4g", 0, 0.1649, 0], ["Cr", "4h", 0, 0.3321, 0.5], ["Ti", "2c", 0, 0, 0.5], ["Te", "4i", 0.281, 0, 0.321], ["Te", "8j", 0.2288, 0.1667, 0.679]], "relaxed_in": "r²SCAN+rVV10", "starting_structure": "a calculated one from the Alexandria database"}, "values": {"magnetic_order": "ferromagnetic", "kind_of_order_is_decided_in_this_method": false, "net_moment_μB_per_formula_unit": 6.0, "magnetisation_T": 0.2, "site_moments_μB": {"Cr": 3.15, "Ti": 0.17, "Te1": -0.1, "Te2": -0.1}, "spin_polarisation_at_fermi_level_percent": 93, "whole_band_gap_of_the_insulating_spin_eV": 0.33, "with_spin_orbit": {"sizes_of_spin_moments_μB": {"Cr": 3.16, "Ti": 0.25}, "net_spin_moment_μB_per_formula_unit": 6.1}, "without_it_on_the_same_k_points": {"sizes_of_spin_moments_μB": {"Cr": 3.15, "Ti": 0.17}, "net_spin_moment_μB_per_formula_unit": 6.0}, "list_of_orders": [{"order": "parallel spins", "energy_meV_per_magnetic_atom": 0}, {"order": "spins opposed in none of the Cr–Cr pairs at 3.98 Å, none at 4.03 Å and all at 8.88 Å", "energy_meV_per_magnetic_atom": 0.1}, {"order": "spins opposed in none of the Cr–Cr pairs at 3.98 Å, all at 4.03 Å and all at 8.88 Å", "energy_meV_per_magnetic_atom": 12.6}, {"order": "spins opposed in none of the Cr–Cr pairs at 3.98 Å, all at 4.03 Å and none at 8.88 Å", "energy_meV_per_magnetic_atom": 12.8}, {"order": "spins opposed in all of the Cr–Cr pairs at 3.98 Å, none at 4.03 Å and all at 8.88 Å", "energy_meV_per_magnetic_atom": 39}]}, "ground_state": {"method": "r²SCAN+rVV10", "program": "dft", "energy_above_hull_meV_per_atom": 18}, "notes_on_the_results": {"notes": ["By their coarse meshes of k-points, the list's energies can be several meV off.", "The magnetic order is undecided, since the lowest states are too close to rank with confidence. One of them has opposed spins and no net moment, and the values are for another.", "This is the lowest state found from 13 collinear starts. The list's distances and energies, per Cr, are from rougher runs with fewer k-points, on the structure relaxed from parallel spins. With the full k-points, and relaxed only where that promised a gain, the best other state lies 0.1 meV per Cr higher. The list leaves out further states, from +12.9 up.", "It is a half-metal, with its gap in the minority spin. The polarisation's average reaches an edge of that gap, so the polarisation isn't a half-metal's 100% in the other spin, and the crystal may only be near one.", "The ground state's bands, in r²SCAN+rVV10, touch or overlap only slightly, and that functional can close a real gap.", "Spin–orbit coupling takes the ground state's density of states at the Fermi level from 0.07 to 0.20 per eV per atom."]}}